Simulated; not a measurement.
{"formula": "Al2(CN2)3", "space_group": "R-3c", "property": "point defect", "of": {"defect": "S on N's site"}, "method": {"name": "r²SCAN supercell at one k-point, searched from several starting structures in PBEsol, corrected for its size, and set against HSE06's band edges", "program": "VASP 6.6.1, with our DFT code for the band edges and the permittivity, and pydefect 0.10.1 for the correction"}, "notes": ["Charges from +1 to −3 were calculated, in a supercell of 88 atoms whose images lie 10.9 Å apart. There, at one mean-value k-point, away from Γ, VASP relaxed 17 defect structures with PBEsol, and then, with r²SCAN, the best at each charge that the defect held. A relaxation stops, often at its first step in the second functional, once it is predicted to gain under 4 meV more in the first or 8 meV in the second, and that gain is counted. One that runs out of steps may have up to 50 meV left. The size correction (after Kumagai and Oba) uses a static permittivity of 5.9 to 14.1 by axis.", "The remaining notes are on the crystal's structure and ground state.", "The gap in r²SCAN is typically 20 to 30% too narrow, by our tests."], "caution": "Some of these results are doubtful; see the notes after them.", "structure": {"cell": {"a": 5.429, "c": 27.472}, "sites": [["Al", "12c", 0, 0, 0.1652], ["C", "18e", 0.3137, 0, 0.25], ["N", "36f", 0.001, 0.3874, 0.54]], "relaxed_in": "r²SCAN", "starting_structure": "a calculated one from the Alexandria database"}, "values": {"host_band_gap_eV": 4.17, "stable_charges": [1, -1], "transition_levels": [{"charges": "+1/-1", "above_valence_band_eV": 2.64, "below_conduction_band_eV": 1.54}], "formation_energy_with_fermi_level_at_valence_band_top_eV": {"+1": 0.1, "0": 2.88, "-1": 5.37, "-2": 9.75, "-3": 13.79}, "formation_energy_with_fermi_level_in_mid_gap_eV": 2.19, "growth_for_these_energies": {"chemical_potentials_from_elements_at_0_K_eV": {"S": 0.0, "N": 0.0}, "in_equilibrium_with": ["the phases into which the crystal would decompose, in its place", "elemental S"]}, "capture_of_a_carrier": {"charge_before": -1, "captures": "hole", "zero_phonon_line_eV": 2.49, "relaxation_energy_eV": 1.44, "mean_phonon_energy_meV": 51, "huang_rhys_factor": 28.3, "classical_barrier_to_nonradiative_capture_eV": 0.19, "emission_peak_if_radiative_eV": 1.05, "emission_width_at_300_K_eV": 0.73}}, "ground_state": {"method": "r²SCAN", "program": "our DFT code", "energy_above_hull_meV_per_atom": 70, "magnetic_order": "none"}, "notes_on_the_results": {"notes": ["Aligned by the mean electrostatic potential, HSE06's valence-band top lies 0.54 eV below r²SCAN's, and its conduction-band bottom 0.23 eV above r²SCAN's, whose gap is 3.41 eV with the supercell's settings. Unless it is said below, a deep level stays put while those edges move, so its depth changes by that edge's shift.", "The level (+1/−1) takes more than one electron at once (negative U), and there the charge 0 lies 0.14 eV higher.", "At a charge of +1, it has 1 C at 1.58 Å, where N had 1 C at 1.22 Å, and lies 0.8 Å off the site. At a charge of −1, it has 1 C at 1.75 Å and 2 Al at 2.35 Å, where N had 1 C at 1.22 Å and 2 Al at 1.98 to 2.04 Å, and lies 0.7 Å off the site, and 2 C atoms have moved 0.6 to 0.7 Å off their sites.", "At a charge of −3 it or the atoms near it can rearrange, but the best such structure that was found misses being stable by 0.07 eV where it comes nearest: it has 1 C at 1.84 Å and 2 Al at 2.24 to 2.30 Å, where N had 1 C at 1.22 Å and 2 Al at 1.98 to 2.04 Å, and lies 0.4 Å off the site, and one C atom has moved 1.1 Å off its site.", "By these energies the crystal can't form from N₂ at 1000 K and 1 bar (−1.03 eV for N), so, of the growths that its competing phases allow, the one that needs the least of that gas is taken, whether or not it is the best. These energies put the crystal 64 meV per atom above its competing phases of other formulas, so it is taken as level with them, which narrows the chemical potentials' range or fixes them.", "At a charge of −1 the defect can capture a hole from the valence-band top, which frees 2.49 eV. The atoms then move, by 4.0 amu^½ Å in mass-weighted distance, and give 1.44 eV to phonons, so the emission peaks at 1.05 eV. Of that relaxation, 0.28 eV is the correction for the cell's size, mostly for the ions' polarisation beyond it. The motion and its forces are only those within the cell. By the forces that set off that motion, the phonons' mean energy is 51 meV, and so the Huang–Rhys factor is 28. That makes the band 0.64 eV wide at half its height in the cold, and 0.73 eV at 300 K. The two states' parabolas cross 0.19 eV up, which is the classical barrier to capture without light. Any error in HSE06's gap passes into these energies. This capture is at the level (0/−1), 2.49 eV above the valence-band top and 1.68 eV below the conduction-band bottom. That isn't among the levels above, since the state at a charge of 0 misses being stable by 0.14 eV where it comes nearest. In that state, with one unpaired electron and 55% of the atoms' spin on one C, it has 1 C at 1.67 Å and 2 Al at 2.37 to 2.43 Å, where N had 1 C at 1.22 Å and 2 Al at 1.98 to 2.04 Å, and lies 0.8 Å off the site. Stiff modes rule the phonons' mean energy, so the Huang–Rhys factor is a lower bound. The hole is taken from its band's edge, though by this method it first traps itself in this crystal, by perhaps 0.24 eV, which would lower the zero-phonon line by as much. In our tests in GaN, this method's emission peaks were 0.15 to 0.9 eV too low.", "No growth is in equilibrium with so unstable a crystal. Its own atoms' chemical potentials are on average 0.06 eV higher than those that are used, and one element's may be many times that, which would shift the formation energies, but not the levels. The supercell's shape and volume were held, and the strain around this S reaches its images, so the formation energies may be too high or too low.", "The size correction reaches 1.5 eV, so the energy at a charge of −3 is less sure. Only the nearest neighbours are listed, so longer bonds may be left out. HSE06 often makes so wide a gap too narrow, by a few tenths of an eV or, in the widest, by over 2 eV, so levels may lie further from one edge or both than is given, and one just inside the true gap may be missed. The edges' error also passes into the formation energies of charged states, and of those with a shallow or localised carrier."], "on_the_method": {"known_error": "Twenty donors' levels were 0.15 eV from measured ones on average, but the seven deeper than 0.1 eV were 0.4 off and the worst 1.4; formation energies were 0.5 eV off for Schottky and Frenkel pairs, nearly all in halides, and a like calculation of neutral oxygen vacancies was 0.8 eV off."}}, "run_times": {"this_property": ["Our DFT code, r²SCAN single point (22 atoms, 49 k-points): 4 s on 4 vCPUs (AMD EPYC 9R45).", "Our DFT code, HSE06 single point with band energies (22 atoms, 25 k-points, bands at 2 k-points): 28 s on 16 vCPUs (AMD EPYC).", "Our DFT code, r²SCAN single point with band energies (22 atoms, 108 k-points, bands at 4 k-points): 8 s on 4 vCPUs (AMD EPYC).", "Our DFT code, r²SCAN DFPT Γ-point phonons, permittivity and Born charges with their ground state (22 atoms, 49 k-points, further k-points of its own for the field's response): 25 s on 16 vCPUs (AMD EPYC).", "pydefect, finite-size charge corrections, 21 runs: 2 to 3 s each on 4 vCPUs (AMD EPYC), summing to 48 s.", "Its runs, timed or not, include those on the perfect crystal, and any on an element, but not those behind its hull of competing phases."]}}